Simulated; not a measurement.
{"formula": "NaFeF3", "space_group": "Cmcm", "property": "electronic permittivity and Born charges", "method": {"name": "HSE06 perturbation theory, with the ions held, on the structure from r²SCAN+U (U = 2.5 eV on Fe), in its magnetic order", "program": "dft", "known_error": "In our tests of HSE06 on 15 magnetic insulators, beside four in which it gave no value or didn't finish, the electronic permittivity was typically 6% from the measured one, and no crystal's mean error was much over 10%, except in two compounds of Eu, whose values were 20 and 51% too high."}, "notes": ["The indices and the reflectance, at normal incidence, hold well below the gap and above the vibrations, and the polarisability is by Clausius and Mossotti's relation. A single permittivity is a mean over directions, and the single index and the reflectance follow from the mean electronic permittivity. The principal indices are listed lowest first, and the birefringence is their spread.", "Tensors have x along a and y in the plane of a and b, and a Born tensor is that of the atom at its site's listed position, with a row for each direction of the field. An element's sites are numbered in the structure's order.", "The structure's stability wasn't tested in HSE06.", "The remaining notes are on the crystal's structure and ground state.", "The measured crystal that matches it was made under high pressure, and may be only metastable at normal pressure.", "In our tests on five chlorides and bromides, the gap in r²SCAN with a U was up to 1.5 eV too narrow. We have tested no fluoride, whose gap may be several eV too narrow.", "r²SCAN+U can choose the wrong magnetic order, or give one to a crystal that really has none."], "values": {"electronic_permittivity": 2.17, "refractive_index": 1.47, "principal_refractive_indices": [1.45, 1.481, 1.491], "birefringence": 0.041, "reflectance_below_the_gap": 0.037, "electronic_polarisability_Å3_per_formula_unit": 3.93, "electronic_permittivity_tensor": [[2.22, 0, 0], [0, 2.1, 0], [0, 0, 2.19]], "born_charges_e": [{"site": "Na", "mean": 1.13, "tensor": [[1.06, 0, 0], [0, 1.23, 0], [0, 0, 1.1]]}, {"site": "Fe", "mean": 2.15, "tensor": [[2.37, 0, 0], [0, 1.81, -0.19], [0, -0.31, 2.25]]}, {"site": "F1", "mean": -1.1, "tensor": [[-0.81, 0, 0], [0, -0.85, 0], [0, 0, -1.63]]}, {"site": "F2", "mean": -1.09, "tensor": [[-1.31, 0, 0], [0, -1.1, 0.07], [0, 0.12, -0.86]]}]}, "structure": {"cell": {"a": 3.123, "b": 10.176, "c": 7.372}, "sites": [["Na", "4c", 0, 0.25, 0.25], ["Fe", "4a", 0, 0, 0], ["F", "4c", 0, 0.9159, 0.25], ["F", "8f", 0, 0.3684, 0.5588]], "relaxed_in": "r²SCAN+U (U = 2.5 eV on Fe)", "starting_structure": "a measured one from the Crystallography Open Database"}, "ground_state": {"method": "r²SCAN+U", "program": "dft", "energy_above_hull_meV_per_atom": 5, "magnetic_order": "antiferromagnetic"}, "run_times": {"this_property": ["HSE06 single point (10 atoms, 24 k-points, spin-polarised): 34 s on 16 vCPUs (AMD EPYC).", "HSE06 DFPT permittivity and Born charges with their ground state (10 atoms, 24 k-points, further k-points of its own for the field's response, spin-polarised): 91 s on 16 vCPUs (AMD EPYC).", "Together these used 33 vCPU-minutes."]}}